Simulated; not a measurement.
{"series": "Core levels of the products of the adsorption of compounds of Mo on bare Mo(110)", "what_changes": "the ligands", "about": "These values are gathered from the members' own records, and the series may have further members that aren't given here. A pair of members is compared in the methods that have both. The methods disagree on it if two put it in opposite orders, each by more than any stated margin, and it's otherwise too close to tell if one is within that margin. Signs are counted likewise. A percentage is null where the mean size is within the margin. Agreement between methods doesn't show that they're right.", "quantities": [{"quantity": "Mo 3d5/2 binding energy from the Fermi level, in eV", "methods_and_checks": ["Plane-wave PAW DFT in VASP 6.6.1, as the difference of total energies with and without a core hole, corrected on a surface for the hole's periodic images. Each functional takes the same structure, which r²SCAN+rVV10 in our DFT code relaxed, mostly from a learned potential's proposal. Each element's binding energies are tied to one measured line, so the functionals' agreement on their size shows little, and it's their changes between members that test them. The runs have a frozen core, and on our test molecules r²SCAN's 2p shifts of Al, Si, P and S were on average 6 to 7% larger than all-electron PySCF's, by up to 0.6 eV, and some metals' were off by as large a share or more. A small shift whose initial- and final-state parts nearly cancel can be off by a larger one. A member with unlike atoms of an element gives the sort that its note names. Unless the quantity names an element, that atom can be of another element from one member to the next, as the one that binds comes first. Outside metals each face has its own zero, its vacuum level, so a change of binding energy between faces includes that of their potentials, and spectra wouldn't show it as it stands. Members can differ in their site and coverage, and their own records have the known errors."], "members": [{"member": "MoO2Cl2", "note": "3d5/2 of Mo in ClMoO2, bonded to 2 O and Cl, and to 3 Mo of the surface; its sort is unchecked against measurements", "r²SCAN": 227.79, "RPBE": 227.77, "PBEsol": 227.79}, {"member": "MoOCl4", "note": "3d5/2 of Mo in ClMoO, bonded to O and Cl, and to 3 Mo of the surface; its sort is unchecked against measurements", "r²SCAN": 227.49, "RPBE": 227.49, "PBEsol": 227.51}, {"member": "MoCl5", "note": "3d5/2 of Mo in ClMo, bonded to Cl, and to 4 Mo of the surface; its sort is unchecked against measurements", "r²SCAN": 227.36, "RPBE": 227.34, "PBEsol": 227.35}, {"member": "MoF6", "note": "3d5/2 of Mo in F4Mo, bonded to 4 F, and to Mo of the surface; its sort is unchecked against measurements", "r²SCAN": 228.96, "RPBE": 228.88, "PBEsol": 228.9}, {"member": "Mo(C6H6)2", "note": "3d5/2 of Mo in C12H11Mo, bonded to H and 9 C, and to 3 Mo of the surface; its own record has a doubt; its sort is unchecked against measurements", "r²SCAN": 227.93, "RPBE": 227.94, "PBEsol": 227.94}, {"member": "Mo(NtBu)2(NMe2)2", "note": "3d5/2 of Mo in C10H24MoN3, bonded to 3 N, and to 2 Mo of the surface; its sort is unchecked against measurements", "r²SCAN": 228.35, "RPBE": 228.27, "PBEsol": 228.24}], "agreement": {"margin": 0.1, "all methods": {"on_each_member's_sign": {"agree": 6, "disagree": 0}, "on_each_pair's_order": {"agree": 15, "disagree": 0}}, "RPBE against r²SCAN": {"on_each_member's_sign": {"agree": 6, "disagree": 0}, "on_each_pair's_order": {"agree": 15, "disagree": 0}, "mean_difference": -0.0317, "mean_absolute_difference_as_percent_of_the_mean_size": 0.0, "mean_absolute_difference_in_changes_between_members_as_percent_of_their_mean_size": 6.4}, "PBEsol against r²SCAN": {"on_each_member's_sign": {"agree": 6, "disagree": 0}, "on_each_pair's_order": {"agree": 15, "disagree": 0}, "mean_difference": -0.025, "mean_absolute_difference_as_percent_of_the_mean_size": 0.0, "mean_absolute_difference_in_changes_between_members_as_percent_of_their_mean_size": 8.1}}}, {"quantity": "shift of the named atom's line from the free molecule's, in eV", "methods_and_checks": ["Plane-wave PAW DFT in VASP 6.6.1, as the difference of total energies with and without a core hole, corrected on a surface for the hole's periodic images. Each functional takes the same structure, which r²SCAN+rVV10 in our DFT code relaxed, mostly from a learned potential's proposal. Each element's binding energies are tied to one measured line, so the functionals' agreement on their size shows little, and it's their changes between members that test them. The runs have a frozen core, and on our test molecules r²SCAN's 2p shifts of Al, Si, P and S were on average 6 to 7% larger than all-electron PySCF's, by up to 0.6 eV, and some metals' were off by as large a share or more. A small shift whose initial- and final-state parts nearly cancel can be off by a larger one. A member with unlike atoms of an element gives the sort that its note names. Unless the quantity names an element, that atom can be of another element from one member to the next, as the one that binds comes first. Outside metals each face has its own zero, its vacuum level, so a change of binding energy between faces includes that of their potentials, and spectra wouldn't show it as it stands. Members can differ in their site and coverage, and their own records have the known errors."], "members": [{"member": "MoO2Cl2", "note": "3d5/2 of Mo in ClMoO2, bonded to 2 O and Cl, and to 3 Mo of the surface; counted from free MoO2Cl2's Mo bonded to 2 O and 2 Cl; its sort is unchecked against measurements", "r²SCAN": -7.19, "RPBE": -6.94, "PBEsol": -6.62}, {"member": "MoOCl4", "note": "3d5/2 of Mo in ClMoO, bonded to O and Cl, and to 3 Mo of the surface; counted from free MoOCl4's Mo bonded to O and 4 Cl; its sort is unchecked against measurements", "r²SCAN": -7.95, "RPBE": -7.62, "PBEsol": -7.28}, {"member": "MoF6", "note": "3d5/2 of Mo in F4Mo, bonded to 4 F, and to Mo of the surface; counted from free MoF6's Mo bonded to 6 F; its sort is unchecked against measurements", "r²SCAN": -10.08, "RPBE": -9.6, "PBEsol": -9.27}, {"member": "Mo(C6H6)2", "note": "3d5/2 of Mo in C12H11Mo, bonded to H and 9 C, and to 3 Mo of the surface; counted from free Mo(C6H6)2's Mo bonded to 12 C; its own record has a doubt; its sort is unchecked against measurements", "r²SCAN": 0.14, "RPBE": -0.07, "PBEsol": 0.12}, {"member": "Mo(NtBu)2(NMe2)2", "note": "3d5/2 of Mo in C10H24MoN3, bonded to 3 N, and to 2 Mo of the surface; counted from free Mo(NtBu)2(NMe2)2's Mo bonded to 4 N; its sort is unchecked against measurements", "r²SCAN": -2.19, "RPBE": -2.15, "PBEsol": -1.85}], "agreement": {"margin": 0.1, "all methods": {"on_each_member's_sign": {"agree": 4, "disagree": 0, "too_close_to_tell": 1}, "on_each_pair's_order": {"agree": 10, "disagree": 0}}, "RPBE against r²SCAN": {"on_each_member's_sign": {"agree": 4, "disagree": 0, "too_close_to_tell": 1}, "on_each_pair's_order": {"agree": 10, "disagree": 0}, "mean_difference": 0.178, "mean_absolute_difference_as_percent_of_the_mean_size": 4.8, "mean_absolute_difference_in_changes_between_members_as_percent_of_their_mean_size": 6.4}, "PBEsol against r²SCAN": {"on_each_member's_sign": {"agree": 5, "disagree": 0}, "on_each_pair's_order": {"agree": 10, "disagree": 0}, "mean_difference": 0.474, "mean_absolute_difference_as_percent_of_the_mean_size": 8.7, "mean_absolute_difference_in_changes_between_members_as_percent_of_their_mean_size": 7.6}}}, {"quantity": "Cl 2p3/2 binding energy from the Fermi level, in eV", "methods_and_checks": ["Plane-wave PAW DFT in VASP 6.6.1, as the difference of total energies with and without a core hole, corrected on a surface for the hole's periodic images. Each functional takes the same structure, which r²SCAN+rVV10 in our DFT code relaxed, mostly from a learned potential's proposal. Each element's binding energies are tied to one measured line, so the functionals' agreement on their size shows little, and it's their changes between members that test them. The runs have a frozen core, and on our test molecules r²SCAN's 2p shifts of Al, Si, P and S were on average 6 to 7% larger than all-electron PySCF's, by up to 0.6 eV, and some metals' were off by as large a share or more. A small shift whose initial- and final-state parts nearly cancel can be off by a larger one. A member with unlike atoms of an element gives the sort that its note names. Unless the quantity names an element, that atom can be of another element from one member to the next, as the one that binds comes first. Outside metals each face has its own zero, its vacuum level, so a change of binding energy between faces includes that of their potentials, and spectra wouldn't show it as it stands. Members can differ in their site and coverage, and their own records have the known errors."], "members": [{"member": "MoO2Cl2", "note": "2p3/2 of Cl, bonded to 3 Mo of the surface; its sort is unchecked against measurements", "r²SCAN": 199.33, "RPBE": 199.36, "PBEsol": 199.41}, {"member": "MoOCl4", "note": "2p3/2 of Cl, bonded to 3 Mo of the surface; its sort is unchecked against measurements", "r²SCAN": 199.32, "RPBE": 199.35, "PBEsol": 199.39}, {"member": "MoCl5", "note": "2p3/2 of Cl, bonded to 3 Mo of the surface; its sort is unchecked against measurements", "r²SCAN": 199.36, "RPBE": 199.39, "PBEsol": 199.45}], "agreement": {"margin": 0.1, "all methods": {"on_each_member's_sign": {"agree": 3, "disagree": 0}, "on_each_pair's_order": {"agree": 0, "disagree": 0, "too_close_to_tell": 3}}, "RPBE against r²SCAN": {"on_each_member's_sign": {"agree": 3, "disagree": 0}, "on_each_pair's_order": {"agree": 0, "disagree": 0, "too_close_to_tell": 3}, "mean_difference": 0.03, "mean_absolute_difference_as_percent_of_the_mean_size": 0.0, "mean_absolute_difference_in_changes_between_members_as_percent_of_their_mean_size": null}, "PBEsol against r²SCAN": {"on_each_member's_sign": {"agree": 3, "disagree": 0}, "on_each_pair's_order": {"agree": 0, "disagree": 0, "too_close_to_tell": 3}, "mean_difference": 0.08, "mean_absolute_difference_as_percent_of_the_mean_size": 0.0, "mean_absolute_difference_in_changes_between_members_as_percent_of_their_mean_size": null}}}, {"quantity": "O 1s binding energy from the Fermi level, in eV", "methods_and_checks": ["Plane-wave PAW DFT in VASP 6.6.1, as the difference of total energies with and without a core hole, corrected on a surface for the hole's periodic images. Each functional takes the same structure, which r²SCAN+rVV10 in our DFT code relaxed, mostly from a learned potential's proposal. Each element's binding energies are tied to one measured line, so the functionals' agreement on their size shows little, and it's their changes between members that test them. The runs have a frozen core, and on our test molecules r²SCAN's 2p shifts of Al, Si, P and S were on average 6 to 7% larger than all-electron PySCF's, by up to 0.6 eV, and some metals' were off by as large a share or more. A small shift whose initial- and final-state parts nearly cancel can be off by a larger one. A member with unlike atoms of an element gives the sort that its note names. Unless the quantity names an element, that atom can be of another element from one member to the next, as the one that binds comes first. Outside metals each face has its own zero, its vacuum level, so a change of binding energy between faces includes that of their potentials, and spectra wouldn't show it as it stands. Members can differ in their site and coverage, and their own records have the known errors."], "members": [{"member": "MoO2Cl2", "note": "1s of O in ClMoO2, bonded to Mo, and to 3 Mo of the surface; its sort is unchecked against measurements", "r²SCAN": 530.48, "RPBE": 530.59, "PBEsol": 530.83}, {"member": "MoOCl4", "note": "1s of O in ClMoO, bonded to Mo, and to 3 Mo of the surface; its sort is unchecked against measurements", "r²SCAN": 530.78, "RPBE": 530.86, "PBEsol": 531.09}], "agreement": {"margin": 0.1, "all methods": {"on_each_member's_sign": {"agree": 2, "disagree": 0}, "on_each_pair's_order": {"agree": 1, "disagree": 0}}, "RPBE against r²SCAN": {"on_each_member's_sign": {"agree": 2, "disagree": 0}, "on_each_pair's_order": {"agree": 1, "disagree": 0}, "mean_difference": 0.095, "mean_absolute_difference_as_percent_of_the_mean_size": 0.0, "mean_absolute_difference_in_changes_between_members_as_percent_of_their_mean_size": 10.0}, "PBEsol against r²SCAN": {"on_each_member's_sign": {"agree": 2, "disagree": 0}, "on_each_pair's_order": {"agree": 1, "disagree": 0}, "mean_difference": 0.33, "mean_absolute_difference_as_percent_of_the_mean_size": 0.1, "mean_absolute_difference_in_changes_between_members_as_percent_of_their_mean_size": 13.3}}}, {"quantity": "shift from the substrate's own line, of a surface atom that the species has changed, in eV", "methods_and_checks": ["Plane-wave PAW DFT in VASP 6.6.1, as the difference of total energies with and without a core hole, corrected on a surface for the hole's periodic images. Each functional takes the same structure, which r²SCAN+rVV10 in our DFT code relaxed, mostly from a learned potential's proposal. Each element's binding energies are tied to one measured line, so the functionals' agreement on their size shows little, and it's their changes between members that test them. The runs have a frozen core, and on our test molecules r²SCAN's 2p shifts of Al, Si, P and S were on average 6 to 7% larger than all-electron PySCF's, by up to 0.6 eV, and some metals' were off by as large a share or more. A small shift whose initial- and final-state parts nearly cancel can be off by a larger one. A member with unlike atoms of an element gives the sort that its note names. Unless the quantity names an element, that atom can be of another element from one member to the next, as the one that binds comes first. Outside metals each face has its own zero, its vacuum level, so a change of binding energy between faces includes that of their potentials, and spectra wouldn't show it as it stands. Members can differ in their site and coverage, and their own records have the known errors."], "members": [{"member": "MoO2Cl2", "note": "3d5/2 of surface Mo bonded to 10 Mo, and to O and Mo of the species; its sort is unchecked against measurements", "r²SCAN": -0.25, "RPBE": -0.25, "PBEsol": -0.26}, {"member": "MoOCl4", "note": "3d5/2 of surface Mo bonded to 10 Mo, and to O of the species; its sort is unchecked against measurements", "r²SCAN": 0.02, "RPBE": -0.01, "PBEsol": -0.01}, {"member": "MoCl5", "note": "3d5/2 of surface Mo bonded to 10 Mo, and to Mo of the species; its sort is unchecked against measurements", "r²SCAN": -0.39, "RPBE": -0.39, "PBEsol": -0.39}, {"member": "MoF6", "note": "3d5/2 of surface Mo bonded to 10 Mo, and to F of the species; its sort is unchecked against measurements", "r²SCAN": -0.11, "RPBE": -0.13, "PBEsol": -0.11}, {"member": "Mo(C6H6)2", "note": "3d5/2 of surface Mo bonded to H and 10 Mo, and to 3 C of the species; its own record has a doubt; its sort is unchecked against measurements", "r²SCAN": 0.05, "RPBE": 0.03, "PBEsol": 0.03}, {"member": "Mo(NtBu)2(NMe2)2", "note": "3d5/2 of surface Mo bonded to 10 Mo, and to N of the species; its sort is unchecked against measurements", "r²SCAN": -0.08, "RPBE": -0.11, "PBEsol": -0.1}], "agreement": {"margin": 0.1, "all methods": {"on_each_member's_sign": {"agree": 3, "disagree": 0, "too_close_to_tell": 3}, "on_each_pair's_order": {"agree": 11, "disagree": 0, "too_close_to_tell": 4}}, "RPBE against r²SCAN": {"on_each_member's_sign": {"agree": 3, "disagree": 0, "too_close_to_tell": 3}, "on_each_pair's_order": {"agree": 12, "disagree": 0, "too_close_to_tell": 3}, "mean_difference": -0.0167, "mean_absolute_difference_as_percent_of_the_mean_size": 11.1, "mean_absolute_difference_in_changes_between_members_as_percent_of_their_mean_size": 7.9}, "PBEsol against r²SCAN": {"on_each_member's_sign": {"agree": 3, "disagree": 0, "too_close_to_tell": 3}, "on_each_pair's_order": {"agree": 11, "disagree": 0, "too_close_to_tell": 4}, "mean_difference": -0.0133, "mean_absolute_difference_as_percent_of_the_mean_size": 8.9, "mean_absolute_difference_in_changes_between_members_as_percent_of_their_mean_size": 7.2}}}, {"quantity": "C 1s binding energy from the Fermi level, in eV", "methods_and_checks": ["Plane-wave PAW DFT in VASP 6.6.1, as the difference of total energies with and without a core hole, corrected on a surface for the hole's periodic images. Each functional takes the same structure, which r²SCAN+rVV10 in our DFT code relaxed, mostly from a learned potential's proposal. Each element's binding energies are tied to one measured line, so the functionals' agreement on their size shows little, and it's their changes between members that test them. The runs have a frozen core, and on our test molecules r²SCAN's 2p shifts of Al, Si, P and S were on average 6 to 7% larger than all-electron PySCF's, by up to 0.6 eV, and some metals' were off by as large a share or more. A small shift whose initial- and final-state parts nearly cancel can be off by a larger one. A member with unlike atoms of an element gives the sort that its note names. Unless the quantity names an element, that atom can be of another element from one member to the next, as the one that binds comes first. Outside metals each face has its own zero, its vacuum level, so a change of binding energy between faces includes that of their potentials, and spectra wouldn't show it as it stands. Members can differ in their site and coverage, and their own records have the known errors."], "members": [{"member": "Mo(C6H6)2", "note": "1s of C in C12H11Mo, bonded to 2 C, and to 3 Mo of the surface; its own record has a doubt; its sort is unchecked against measurements", "r²SCAN": 283.53, "RPBE": 283.6, "PBEsol": 283.79}, {"member": "Mo(NtBu)2(NMe2)2", "note": "1s of C in C2H6N, bonded to 3 H and N; its sort is unchecked against measurements", "r²SCAN": 285.5, "RPBE": 285.45, "PBEsol": 285.4}], "agreement": {"margin": 0.1, "all methods": {"on_each_member's_sign": {"agree": 2, "disagree": 0}, "on_each_pair's_order": {"agree": 1, "disagree": 0}}, "RPBE against r²SCAN": {"on_each_member's_sign": {"agree": 2, "disagree": 0}, "on_each_pair's_order": {"agree": 1, "disagree": 0}, "mean_difference": 0.01, "mean_absolute_difference_as_percent_of_the_mean_size": 0.0, "mean_absolute_difference_in_changes_between_members_as_percent_of_their_mean_size": 6.1}, "PBEsol against r²SCAN": {"on_each_member's_sign": {"agree": 2, "disagree": 0}, "on_each_pair's_order": {"agree": 1, "disagree": 0}, "mean_difference": 0.08, "mean_absolute_difference_as_percent_of_the_mean_size": 0.1, "mean_absolute_difference_in_changes_between_members_as_percent_of_their_mean_size": 18.3}}}]}